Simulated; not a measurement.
{"formula": "(H3O)HSO4", "space_group": "P2_1/c", "property": "effective masses", "method": {"name": "r²SCAN+rVV10 without spin–orbit coupling or phonons, as the bare bands' conductivity masses, averaged over each edge's carriers at 300 K", "program": "The DFT code and BoltzTraP2 26.3.1"}, "notes": ["A carrier's mass is the harmonic mean over directions.", "The distance to the next band is the least at one k-point, among the states within 0.1 eV of the edge.", "The remaining notes are on the crystal's structure and ground state.", "In a crystal of molecules, the gap in r²SCAN+rVV10 was typically 35 to 45% narrower than by G₀W₀ in our tests."], "caution": "Some of these results are doubtful; see the notes after them.", "structure": {"cell": {"a": 6.944, "b": 6.917, "c": 8.005, "beta": 106.19}, "sites": [["H", "4e", 0.0932, 0.1834, 0.104], ["H", "4e", 0.2313, 0.6656, 0.795], ["H", "4e", 0.2769, 0.6163, 0.2252], ["H", "4e", 0.4073, 0.6933, 0.4177], ["S", "4e", 0.2494, 0.1557, 0.4569], ["O", "4e", 0.0559, 0.2408, 0.4926], ["O", "4e", 0.1713, 0.0638, 0.2852], ["O", "4e", 0.2701, 0.6973, 0.328], ["O", "4e", 0.3385, 0.0145, 0.5904], ["O", "4e", 0.3841, 0.1834, 0.9545]], "relaxed_in": "r²SCAN+rVV10", "starting_structure": "a measured one from the Crystallography Open Database"}, "values": {"electron_mass_mₑ": 0.54, "electron_masses_by_direction_mₑ": {"at 10° from the normal to the ab plane": 0.53, "across that direction": 0.55}, "electron_density_of_states_mass_mₑ": 0.54, "effective_density_of_conduction_states_at_300_K_per_cm3": 9.9e+18, "conduction_bottom_at": "Γ", "distance_to_the_next_conduction_band_eV": 2.18, "hole_mass_mₑ": 16, "hole_masses_by_direction_mₑ": {"at 7° from c": 9.1, "along b": 20, "at 7° from the normal to the bc plane": 45}, "hole_density_of_states_mass_mₑ": 16, "effective_density_of_valence_states_at_300_K_per_cm3": 1.6e+21, "valence_top_at": "Γ", "distance_to_the_next_valence_band_eV": 0.0}, "ground_state": {"method": "r²SCAN+rVV10", "program": "dft", "energy_above_hull_meV_per_atom": 0, "magnetic_order": "none"}, "notes_on_the_results": {"notes": ["The interpolation failed our checks on a uniform k-mesh of 150 points, so these masses are from one of 420, with any finer points near the band edges."], "on_the_method": {"known_error": "We have no test on crystals of molecules or on bands as narrow as its holes', whose masses depend strongly on the functional, and whose real carriers often hop as small polarons."}}, "run_times": {"this_property": ["r²SCAN+rVV10 single point with band energies, 13 runs (40 atoms, 24 k-points): from 6 s (bands at 1 k-point) to 47 s (bands at 738 k-points) on 16 vCPUs (AMD EPYC), summing to 5.1 min.", "BoltzTraP2, band interpolation and Boltzmann transport (40 atoms, 9 bands, 397 irreducible k-points): 6 s on 4 vCPUs (AMD EPYC).", "BoltzTraP2, band interpolation and Boltzmann transport (40 atoms, 9 bands, 1,827 irreducible k-points): 2.0 min on 32 vCPUs (AMD EPYC).", "Together these used 2.4 vCPU-hours."]}}